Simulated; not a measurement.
{"formula": "CaLaCrSnO6", "space_group": "Pc", "property": "relaxed structure and formation energy", "method": {"name": "r²SCAN+U (U = 1 eV on Cr)", "program": "dft", "known_error": "On oxides and halides with a U in our tests, it missed measured formation enthalpies by 0.03 eV per atom and volumes by 1% on average. Its competing phases and elements may have used any of our builds. Put on one zero, their energies agreed within 0.13 meV per atom in nine of ten, but about one magnetic run in fifty ended in another state."}, "notes": ["A learned potential took the relaxation's first steps, and DFT finished it. No distortion of lower symmetry was looked for, except any that an order of spins or orbitals brings, so the crystal may be unstable against one.", "The values with spin–orbit coupling rest on a further run, with no atom moved and the spins started along c. All the others leave it out.", "The hull is built from a list of measured and predicted phases of these elements, in the same method. Most of those were relaxed by a learned potential and then loosely by DFT, which in a few left the potential's cell as it was.", "The energies of the metals with a U, and of O₂, F₂ and Cl₂, each have a shift that is fitted to measured formation enthalpies.", "A label such as O1 counts that element's sites, in the structure's order.", "In our tests on oxides, the gap in r²SCAN with a U missed measured ones by 0.5 eV on average, and was about as often too wide as too narrow.", "r²SCAN+U can choose the wrong magnetic order, or give one to a crystal that really has none."], "structure": {"cell": {"a": 5.531, "b": 5.615, "c": 9.597, "beta": 124.97}, "sites": [["Ca", "2a", 0, 0.2024, 0], ["La", "2a", 0.4782, 0.287, 0.4991], ["Cr", "2a", 0.2375, 0.2501, 0.7501], ["Sn", "2a", 0.7362, 0.2501, 0.2484], ["O", "2a", 0.0748, 0.035, 0.294], ["O", "2a", 0.3906, 0.4597, 0.2013], ["O", "2a", 0.4785, 0.0417, 0.7052], ["O", "2a", 0.5758, 0.2722, 0.9956], ["O", "2a", 0.909, 0.2225, 0.5031], ["O", "2a", 0.9938, 0.4536, 0.7973]], "relaxed_in": "r²SCAN+U (U = 1 eV on Cr)", "before_relaxation": {"source": "a calculated one from the Alexandria database", "space_group": "Pc", "cell": {"a": 5.582, "b": 5.699, "c": 9.703, "beta": 124.88}, "sites": [["Ca", "2a", 0, 0.2004, 0], ["La", "2a", 0.475, 0.2932, 0.4992], ["Cr", "2a", 0.2365, 0.2496, 0.7502], ["Sn", "2a", 0.7352, 0.2491, 0.2486], ["O", "2a", 0.082, 0.0388, 0.2985], ["O", "2a", 0.385, 0.4576, 0.1987], ["O", "2a", 0.4776, 0.0451, 0.701], ["O", "2a", 0.5803, 0.2781, 0.996], ["O", "2a", 0.8997, 0.2179, 0.5029], ["O", "2a", 0.9932, 0.4523, 0.8002]]}}, "values": {"formation_energy_eV_per_atom": -2.861, "energy_above_hull_meV_per_atom": 33, "band_gap_eV": 2.56, "gap_is_direct": false, "least_direct_gap_eV": 2.58, "density_g_per_cm3": 6.06, "volume_Å3_per_atom": 12.21, "magnetic_order": "ferromagnetic", "kind_of_order_is_decided_in_this_method": true, "net_moment_μB_per_formula_unit": 3.0, "formation_energy_with_spin_orbit_eV_per_atom": -2.859, "band_gap_with_spin_orbit_eV": 2.56, "dimensions_of_bonding": 3, "is_polar": true, "nearest_neighbours_Å": {"Cr–O": 2.0, "Sn–O": 2.05, "Ca–O": 2.36, "La–O": 2.39}, "neighbours": {"Ca": "8 O at 2.36 to 2.79 Å [2 more O at 3.23 to 3.27 Å]", "La": "8 O at 2.39 to 2.80 Å [2 more O at 3.19 Å]", "Cr": "6 O (4 at 2.00 and 2 at 2.01 Å) [CrO₆ octahedron]", "Sn": "6 O (2 at 2.05 and 4 at 2.06 Å) [SnO₆ octahedron]", "O1 and O3": "1 Cr at 2.00 Å, 1 Sn at 2.05 Å (Cr–O–Sn 153 to 154°), 1 La at 2.41 Å and 2 Ca at 2.61 to 2.79 Å", "O2 and O6": "1 Cr at 2.01 Å, 1 Sn at 2.06 Å (Cr–O–Sn 151°), 1 Ca at 2.39 Å and 2 La at 2.66 to 2.80 Å", "O4 and O5": "1 Cr at 2.00 Å, 1 Sn at 2.06 Å (Cr–O–Sn 150 to 153°), 1 Ca at 2.36 to 2.44 Å and 1 La at 2.39 to 2.54 Å"}, "shortest_distances_of_other_pairs_Å": {"Ca–Cr": 3.21, "Ca–Sn": 3.22, "La–Cr": 3.25, "La–Sn": 3.26, "Ca–La": 3.82, "Cr–Sn": 3.92}, "lowest_mixture_of_other_formulas": [{"formula": "CaSnO3", "space_group": "Pnma", "share_of_atoms": 0.5, "formation_energy_eV_per_atom": -2.589, "structure_is_from": "the Materials Project"}, {"formula": "LaCrO3", "space_group": "Pnma", "share_of_atoms": 0.5, "formation_energy_eV_per_atom": -3.199, "structure_is_from": "the Materials Project"}], "energy_above_that_mixture_meV_per_atom": 33}, "notes_on_the_results": {"notes": ["Through its 8 O, Ca shares faces with 1 Cr and 1 Sn, edges with 4 La, 2 Cr and 2 Sn, and corners with 4 Ca, 2 La, 1 Cr and 1 Sn. Through its 8 O, La shares faces with 1 Cr and 1 Sn, edges with 4 Ca, 2 Cr and 2 Sn, and corners with 2 Ca, 4 La, 1 Cr and 1 Sn. Through its 6 O, Cr shares faces with 1 Ca and 1 La, edges with 2 Ca and 2 La, and corners with 1 Ca, 1 La and 6 Sn. Through its 6 O, Sn shares faces with 1 Ca and 1 La, edges with 2 Ca and 2 La, and corners with 1 Ca, 1 La and 6 Cr.", "The formation energy is relative to fcc Ca, double hcp La, Cr's fitted energy, grey Sn and O₂'s fitted energy.", "Another structure of this formula, one from the Materials Project in space group F-43m, lies 106 meV per atom above the crystal.", "The gap depends on the magnetic order: on the k-points of the final runs in r²SCAN+U, an order with opposed spins at +1.3 meV per Cr has a gap about 0.3 eV wider than the given order's.", "Occupations of the d shells' natural orbitals, out of 1 for each spin, with U = 1 eV on Cr: Cr, majority 0.98 × 3, 0.30 × 2 and minority 0.23 × 2, 0.10, 0.09 × 2.", "The band gap is indirect, from the zone-boundary point k = (0.5, 0.5, −0.5) to Γ. Both edges of the gap belong to the majority spin. The least direct gap within one spin lies at the zone-boundary point k = (0.5, 0.5, −0.5). Here k is in the reciprocal axes of the conventional cell."]}, "run_times": {"relaxation_and_ground_state": ["The learned potential PET-OMat, first guess at the structure, which DFT may not use (20 atoms): 9 s on 4 vCPUs (Intel Xeon).", "r²SCAN+U single point, 4 runs (20 atoms): from 32 s (36 k-points, light settings) to 56 s (36 k-points, spin-polarised) on 4 vCPUs (AMD EPYC), summing to 2.8 min.", "r²SCAN+U single point, 17 runs (spin-polarised): from 10 s (40 atoms, 16 k-points, light settings) to 1.9 min (80 atoms, 48 k-points) on 16 vCPUs (AMD EPYC), summing to 8.6 min.", "r²SCAN+U relaxation (20 atoms, 36 k-points, spin-polarised, 5 steps): 21 s on 16 vCPUs (AMD EPYC).", "r²SCAN+U single point with band energies, 2 runs (20 atoms, 192 k-points, spin-polarised): 41 s (bands at 10 k-points) and 56 s (bands at 91 k-points) on 16 vCPUs (AMD EPYC).", "r²SCAN+U single point with band energies (20 atoms, 24 k-points, bands at 13 k-points, spin-polarised): 59 s on 4 vCPUs (AMD EPYC).", "r²SCAN+U+SOC single point with band energies (20 atoms, 24 k-points, bands at 13 k-points): 1.7 min on 16 vCPUs (AMD EPYC).", "Together these used 3.5 vCPU-hours."]}}